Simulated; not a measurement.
{"material": "amorphous SiO₂/largely crystalline HfO₂ with an oxide layer of 75% Y and 25% Ta", "family": "dipole layers between amorphous silica and largely crystalline hafnia", "design": {"dopant": "Y", "codopant": "Ta", "share": 25}, "added_cations_1e14_per_cm2": {"Ta": 1.81, "Y": 5.44}, "method": "Learned potentials made this structure. NEP89 quenched the two films, and PET-MAD relaxed them, and then, with every mass set to 25 u, melted the middle of the stack at 5000 K, held it at 3200 K for 4.5 ps, cooled it to 1400 K in 9 ps and then to 100 K, and relaxed it. r²SCAN at 500 eV (PAW, Γ point, dipole correction) then relaxed it for up to 12 steps, towards 0.12 eV/Å. Atoms tagged 0 stayed where the potentials put them, and those tagged 2 moved as one body. The undoped stacks' and crystalline oxides' values were calculated beforehand in the DFT code, with the same PAW files. A threshold shift is the vacuum step of a blank, which is the same stack with a layer of HfO₂, less this stack's.", "check_against_measurements": "This method missed its check: for six elements, differences between mean shifts were 0.32 V off, where 0.25 was allowed and predicting no change gives 0.44. That supports a large change's direction, and not its size. The other quantities are unchecked. Measured with Y alone, in other stacks: −0.14 V for 0.1 nm of its oxide, and −0.22 V for 0.7 nm (Zheng et al., IEEE Transactions on Electron Devices, 2022).", "limits": "There is no silicon channel, gate metal or fixed charge, and the layer was put at the interface by hand. The potentials have no explicit long-range electrostatics. PET-MAD's energies favour large dipoles more than r²SCAN's do, so it probably exaggerates differences between layers. The slab's free faces can set its gap. The melt's height is fixed by an assumed volume for each oxide, which the added thickness mostly repeats.", "note": "This is one small glass. Its step scatters from glass to glass by 0.6 to 1.2 V, depending on the layer, so only the mean of many is a prediction. A state's shares are as the DFT code divides it among the atoms, and another division would give other shares.", "zero_of_the_shifts": "The blank only adds HfO₂ to HfO₂, which should shift nothing, yet its vacuum step lies 0.26 ± 0.05 V from that of the stack with no layer, for an unknown cause. So the zero of these shifts is unsure by about that much, and those from the blank were mostly more negative than the measured ones. This layer's mean shift is negative from the blank and positive from the stack with no layer, so the calculation doesn't show which way it moves a threshold.", "threshold_shift_of_all_cells_V": {"mean": -0.205, "standard_error": 0.072, "cells": 128, "mean_from_the_stack_with_no_layer": 0.06}, "r2SCAN": {"vacuum_step_hafnia_less_silica_eV": -1.009, "slab_gap_eV": 4.216, "highest_filled_state_shares": {"O": 0.95, "Si": 0.0, "Hf": 0.03, "Y": 0.0, "Ta": 0.01}, "lowest_empty_state_shares": {"O": 0.47, "Si": 0.01, "Hf": 0.51, "Y": 0.01, "Ta": 0.0}, "threshold_shift_V": -0.651, "largest_force_left_eV_per_angstrom": 0.107, "dopants": {"Ta": {"effective_coordination_number": 4.89, "oxygen_bond_angstrom": 1.915, "share_of_its_oxygens_on_Si": 0.1, "share_of_its_oxygens_on_Hf": 0.5}, "Y": {"effective_coordination_number": 5.14, "oxygen_bond_angstrom": 2.254, "share_of_its_oxygens_on_Si": 0.52, "share_of_its_oxygens_on_Hf": 0.44}}, "Si_O_Si_bridges": 39, "oxygens_on_one_Si": 17, "O_O_bonds": 0}, "structure_from_the_learned_potentials": {"cell_angstrom": [10.5, 10.5, 29.0], "elements": "O O O O O O Si O O O O Si O Si O O O O O O Si Si O O O Si O O Si Si O O Si O O O Si Si O O O Si O Si O Si O O O O O Si Si Si O O Si Si O Si O Si O Si O O O Si O O O Si O Hf Hf O O Hf O Hf Hf O O Hf O O Hf O O O O O Hf Hf Hf O O O O O O Hf O Hf O O O Hf O Hf O Hf Hf Hf O O Hf O O O O O O Hf O O O O O O O O Hf O O O Hf Hf O O Hf Hf O O Y Y O O O Ta O O O O O Y Y O O O O O Y Ta Y O", "tags": "0111001010010010101010111001010000101100101101000110011100100100110111011222112211222222211111112221222212221112211111212111122211211221212221111111111111111111111111", "positions_angstrom": [[5.513, 0.102, 5.343], [9.913, 0.644, 9.72], [10.405, 6.208, 12.535], [6.364, 6.911, 9.868], [1.048, 9.253, 6.106], [4.401, 6.578, 8.231], [4.267, 3.961, 9.338], [0.268, 1.223, 5.302], [6.87, 9.914, 12.296], [9.171, 1.807, 7.288], [7.974, 6.078, 5.174], [4.005, 1.064, 13.188], [6.774, 4.021, 6.152], [9.333, 6.546, 7.915], [4.932, 1.683, 14.405], [2.059, 8.61, 8.42], [9.677, 9.374, 11.735], [5.366, 3.629, 8.234], [9.086, 6.684, 9.523], [2.837, 3.448, 8.793], [5.152, 7.677, 9.176], [8.251, 4.642, 5.952], [7.814, 4.696, 10.593], [7.656, 6.854, 12.002], [3.578, 10.07, 13.408], [6.03, 10.327, 8.357], [4.247, 4.987, 6.189], [6.345, 0.244, 9.851], [10.263, 1.562, 8.44], [2.371, 8.567, 10.007], [8.074, 7.434, 7.361], [4.642, 2.486, 5.935], [9.298, 1.867, 5.668], [9.106, 3.44, 5.23], [0.352, 0.947, 12.22], [2.879, 0.58, 5.842], [6.458, 0.713, 11.406], [1.324, 6.068, 11.696], [4.71, 0.629, 7.816], [7.489, 8.835, 5.247], [2.686, 2.078, 13.262], [4.408, 0.924, 6.226], [1.672, 7.384, 10.82], [1.302, 2.258, 12.426], [7.22, 0.104, 7.303], [3.494, 5.624, 16.418], [5.75, 8.758, 8.12], [9.016, 5.047, 7.342], [2.831, 7.26, 6.286], [1.858, 2.513, 10.932], [1.674, 9.918, 10.574], [1.318, 0.357, 6.222], [1.547, 7.996, 7.013], [1.483, 3.554, 9.78], [2.523, 5.775, 12.727], [0.296, 3.383, 13.02], [7.268, 7.373, 5.927], [4.265, 6.544, 6.609], [4.968, 1.268, 11.867], [5.257, 3.793, 6.621], [1.049, 0.831, 7.759], [7.773, 6.296, 10.492], [5.643, 7.14, 5.967], [7.098, 10.354, 5.692], [4.504, 4.491, 10.759], [4.014, 8.376, 10.131], [0.276, 7.023, 7.295], [0.14, 10.352, 10.97], [2.14, 4.745, 16.431], [0.212, 3.049, 8.944], [8.124, 0.929, 5.03], [10.205, 7.116, 13.927], [3.944, 9.859, 18.276], [0.498, 1.844, 23.54], [0.499, 7.099, 23.538], [5.752, 2.997, 23.961], [0.744, 9.719, 18.189], [5.872, 3.572, 18.376], [9.253, 8.248, 23.962], [9.25, 9.684, 22.434], [0.406, 0.493, 19.803], [9.23, 9.78, 20.343], [2.244, 8.246, 23.964], [7.498, 7.1, 23.543], [7.498, 0.595, 21.953], [3.998, 0.594, 21.951], [2.249, 4.433, 22.441], [5.749, 8.248, 23.97], [9.249, 5.806, 23.911], [5.719, 4.633, 20.213], [9.431, 6.808, 18.948], [2.307, 7.072, 19.267], [6.838, 8.212, 13.257], [2.467, 8.72, 17.941], [7.614, 0.419, 19.79], [9.231, 4.689, 20.381], [7.502, 3.321, 22.146], [3.999, 5.846, 21.956], [0.502, 5.837, 21.958], [7.427, 9.901, 18.117], [0.5, 3.312, 22.149], [3.998, 7.097, 23.542], [5.746, 0.557, 23.908], [2.248, 9.682, 22.433], [4.359, 5.289, 15.128], [0.499, 8.561, 22.14], [2.252, 5.804, 23.912], [5.75, 4.437, 22.437], [5.819, 7.119, 19.677], [3.834, 0.585, 19.812], [10.17, 6.016, 15.2], [5.748, 9.685, 22.438], [9.253, 4.435, 22.44], [7.579, 6.143, 19.843], [2.111, 9.695, 16.093], [0.326, 4.54, 18.42], [9.252, 5.741, 17.009], [5.737, 10.357, 20.349], [2.247, 2.994, 23.969], [9.588, 9.862, 15.948], [3.999, 3.32, 22.152], [7.679, 4.83, 18.331], [2.345, 4.73, 20.273], [4.117, 6.108, 19.861], [4.402, 2.33, 18.787], [9.248, 0.554, 23.906], [4.0, 8.568, 22.153], [0.498, 0.587, 21.954], [6.222, 3.324, 16.435], [9.353, 1.854, 20.234], [7.498, 5.847, 21.958], [2.018, 1.737, 19.674], [7.898, 8.974, 16.494], [9.249, 2.996, 23.966], [5.747, 5.806, 23.911], [0.958, 8.106, 14.024], [7.499, 1.851, 23.536], [0.573, 5.884, 19.861], [7.498, 8.568, 22.152], [2.248, 0.552, 23.905], [3.998, 1.847, 23.537], [9.178, 3.126, 18.729], [2.242, 9.802, 20.339], [0.21, 1.295, 14.832], [8.471, 3.597, 12.218], [9.302, 10.406, 13.708], [3.199, 7.246, 16.551], [4.199, 5.11, 17.943], [1.152, 4.958, 10.479], [6.46, 2.696, 14.719], [8.829, 8.013, 14.053], [7.836, 7.012, 16.688], [5.02, 7.421, 13.349], [7.606, 1.81, 11.58], [6.742, 9.305, 14.984], [2.403, 3.365, 18.32], [4.625, 5.349, 12.953], [1.778, 2.076, 16.651], [7.277, 2.247, 18.84], [10.175, 1.469, 17.958], [7.993, 1.789, 14.335], [9.291, 3.786, 16.546], [3.028, 8.323, 14.419], [0.698, 0.474, 16.478], [0.623, 3.513, 15.294], [6.594, 4.079, 13.469]]}, "structure_after_r2SCAN": {"cell_angstrom": [10.5, 10.5, 29.0], "elements": "O O O O O O Si O O O O Si O Si O O O O O O Si Si O O O Si O O Si Si O O Si O O O Si Si O O O Si O Si O Si O O O O O Si Si Si O O Si Si O Si O Si O Si O O O Si O O O Si O Hf Hf O O Hf O Hf Hf O O Hf O O Hf O O O O O Hf Hf Hf O O O O O O Hf O Hf O O O Hf O Hf O Hf Hf Hf O O Hf O O O O O O Hf O O O O O O O O Hf O O O Hf Hf O O Hf Hf O O Y Y O O O Ta O O O O O Y Y O O O O O Y Ta Y O", "tags": "0111001010010010101010111001010000101100101101000110011100100100110111011222112211222222211111112221222212221112211111212111122211211221212221111111111111111111111111", "positions_angstrom": [[5.513, 0.102, 5.343], [9.9, 0.595, 9.695], [10.694, 6.065, 12.61], [6.38, 6.839, 9.859], [1.048, 9.253, 6.106], [4.401, 6.578, 8.231], [4.284, 3.88, 9.361], [0.268, 1.223, 5.302], [6.75, 9.772, 12.179], [9.171, 1.807, 7.288], [7.974, 6.078, 5.174], [4.154, 0.879, 13.166], [6.774, 4.021, 6.152], [9.333, 6.546, 7.915], [5.196, 1.507, 14.274], [2.059, 8.61, 8.42], [9.625, 9.312, 11.735], [5.366, 3.629, 8.234], [9.11, 6.652, 9.516], [2.837, 3.448, 8.793], [5.183, 7.657, 9.173], [8.251, 4.642, 5.952], [7.88, 4.616, 10.58], [7.747, 6.771, 11.965], [3.77, 9.869, 13.38], [6.03, 10.327, 8.357], [4.247, 4.987, 6.189], [6.413, 0.261, 9.805], [10.263, 1.562, 8.44], [2.399, 8.521, 9.997], [8.074, 7.434, 7.361], [4.642, 2.486, 5.935], [9.298, 1.867, 5.668], [9.106, 3.44, 5.23], [0.363, 0.874, 12.179], [2.879, 0.58, 5.842], [6.448, 0.633, 11.373], [1.592, 6.013, 11.75], [4.71, 0.629, 7.816], [7.489, 8.835, 5.247], [2.799, 1.849, 13.278], [4.408, 0.924, 6.226], [1.751, 7.264, 10.736], [1.446, 2.074, 12.399], [7.22, 0.104, 7.303], [4.048, 5.158, 16.325], [5.75, 8.758, 8.12], [9.016, 5.047, 7.342], [2.831, 7.26, 6.286], [1.988, 2.317, 10.896], [1.635, 9.819, 10.592], [1.318, 0.357, 6.222], [1.547, 7.996, 7.013], [1.557, 3.446, 9.846], [2.882, 5.95, 12.736], [0.551, 3.23, 13.072], [7.268, 7.373, 5.927], [4.265, 6.544, 6.609], [4.933, 1.163, 11.752], [5.257, 3.793, 6.621], [1.049, 0.831, 7.759], [7.812, 6.212, 10.462], [5.643, 7.14, 5.967], [7.098, 10.354, 5.692], [4.562, 4.372, 10.787], [4.045, 8.366, 10.13], [0.276, 7.023, 7.295], [0.095, 10.273, 10.947], [2.705, 4.264, 16.377], [0.218, 3.014, 9.06], [8.124, 0.929, 5.03], [10.506, 7.012, 13.96], [4.572, 9.318, 18.171], [1.154, 1.34, 23.459], [1.154, 6.595, 23.457], [6.407, 2.494, 23.88], [1.361, 9.251, 18.137], [6.507, 3.078, 18.312], [9.908, 7.745, 23.882], [9.905, 9.18, 22.353], [1.05, 0.025, 19.744], [9.876, 9.306, 20.262], [2.899, 7.743, 23.883], [8.154, 6.597, 23.462], [8.153, 0.091, 21.872], [4.653, 0.091, 21.87], [2.904, 3.93, 22.36], [6.404, 7.745, 23.889], [9.904, 5.303, 23.83], [6.368, 4.154, 20.134], [10.09, 6.286, 18.813], [2.93, 6.556, 19.159], [7.092, 8.18, 13.232], [3.062, 8.22, 17.85], [8.26, -0.042, 19.718], [9.856, 4.223, 20.303], [8.158, 2.817, 22.066], [4.654, 5.342, 21.875], [1.157, 5.334, 21.877], [8.027, 9.439, 18.067], [1.156, 2.808, 22.068], [4.654, 6.593, 23.461], [6.401, 0.053, 23.827], [2.903, 9.178, 22.352], [4.861, 4.775, 14.998], [1.154, 8.058, 22.059], [2.907, 5.301, 23.832], [6.406, 3.934, 22.356], [6.432, 6.633, 19.629], [4.496, 0.048, 19.717], [10.695, 6.029, 15.28], [6.404, 9.182, 22.358], [9.908, 3.932, 22.359], [8.166, 5.655, 19.788], [2.629, 9.202, 16.04], [1.049, 3.888, 18.467], [9.71, 5.428, 16.93], [6.391, 9.849, 20.273], [2.902, 2.49, 23.888], [10.069, 9.429, 15.998], [4.654, 2.816, 22.071], [8.272, 4.362, 18.272], [3.033, 4.237, 20.205], [4.729, 5.606, 19.773], [5.066, 1.812, 18.736], [9.903, 0.05, 23.826], [4.655, 8.065, 22.072], [1.154, 0.084, 21.874], [6.751, 2.944, 16.354], [9.999, 1.402, 20.174], [8.153, 5.344, 21.878], [2.685, 1.222, 19.599], [8.337, 8.574, 16.39], [9.904, 2.493, 23.885], [6.402, 5.303, 23.83], [1.106, 8.178, 13.862], [8.155, 1.347, 23.455], [1.23, 5.33, 19.771], [8.153, 8.065, 22.071], [2.903, 0.048, 23.824], [4.653, 1.343, 23.456], [9.814, 2.689, 18.674], [2.895, 9.288, 20.257], [0.644, 0.893, 14.853], [8.706, 3.414, 12.096], [9.637, 10.16, 13.839], [3.715, 6.768, 16.405], [4.808, 4.648, 17.827], [1.362, 4.808, 10.648], [6.783, 2.472, 14.584], [9.045, 7.736, 14.09], [8.209, 6.601, 16.652], [5.372, 7.271, 13.536], [7.554, 1.756, 11.599], [7.322, 9.352, 14.904], [3.066, 2.83, 18.23], [5.067, 5.243, 12.899], [2.387, 1.544, 16.571], [7.918, 1.769, 18.744], [10.773, 0.995, 17.907], [8.338, 1.603, 14.214], [9.94, 3.473, 16.49], [3.257, 8.024, 14.25], [1.231, -0.006, 16.449], [1.199, 3.035, 15.283], [6.985, 3.944, 13.427]]}, "run_times": ["melt and quench of 2 cells with the learned potential PET-MAD, 64 runs (166 atoms): 3,038 to 5,411 s each on 4 vCPUs (AMD EPYC).", "r²SCAN relaxation, 128 runs (166 atoms): 117 to 782 s each on 16 vCPUs (AMD EPYC, Intel Xeon).", "HSE06 single point, 4 runs (166 atoms): 373 to 841 s each on 16 vCPUs (AMD EPYC, Intel Xeon)."]}